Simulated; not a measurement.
{"formula": "Na3GdMn3O3(AsO4)3", "space_group": "P6_3/m", "property": "Bader charges", "method": {"name": "r²SCAN+U (U = 1.7 eV on Mn), with Bader's analysis of the density", "program": "our DFT code", "known_error": "In our tests on over 100 crystals, our DFT code's and VASP's mean charges of an element differed by 0.01 e in the median, and by about 0.3 e at most, in perchlorates, where our DFT code's match a calculation with all the electrons."}, "notes": ["Sites are numbered by element in the order of the structure's list, and are given only where an element's atoms differ by 0.05 e or more.", "A Bader charge is not an oxidation state: in a salt it's usually smaller, and in an alloy it also counts how the atoms share the space.", "Our own script averages the atoms' charges, and gives any maximum of the density on a bond between two like atoms of a non-metal or metalloid to those atoms.", "The remaining notes are on the crystal's structure and ground state.", "In our tests on oxides, the gap in r²SCAN with a U missed measured ones by 0.5 eV on average, and was about as often too wide as too narrow.", "r²SCAN+U can choose the wrong magnetic order, or give one to a crystal that really has none."], "structure": {"cell": {"a": 11.101, "c": 5.994}, "sites": [["Na", "6h", 0.1031, 0.2635, 0.25], ["Gd", "2c", "1/3", "2/3", 0.25], ["Mn", "6g", 0.5, 0, 0], ["As", "6h", 0.3999, 0.2134, 0.25], ["O", "6h", 0.0876, 0.614, 0.25], ["O", "6h", 0.23, 0.1536, 0.25], ["O", "6h", 0.416, 0.0698, 0.25], ["O", "12i", 0.1764, 0.4847, 0.5196]], "relaxed_in": "r²SCAN+U (U = 1.7 eV on Mn)", "starting_structure": "a measured one from the Crystallography Open Database"}, "values": {"mean_charges_e": {"Na": 0.9, "Gd": 2.3, "Mn": 1.86, "As": 2.81, "O": -1.27}, "charges_of_unlike_sites_e": {"O1": -1.2, "O2": -1.28, "O3": -1.3, "O4": -1.28}, "mean_basin_volumes_Å3": {"Na": 9.4, "Gd": 14.3, "Mn": 7.8, "As": 7.6, "O": 15.0}}, "ground_state": {"method": "r²SCAN+U", "program": "our DFT code", "energy_above_hull_meV_per_atom": 0, "magnetic_order": "ferromagnetic"}, "run_times": {"this_property": ["Our DFT code, r²SCAN+U single point with Bader charges (50 atoms, 112 k-points, spin-polarised): 3.7 min on 16 vCPUs (AMD EPYC)."]}}